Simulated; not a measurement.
{"formula": "HgGa2S4", "space_group": "I-4", "property": "relaxed structure and ground state", "method": {"name": "MS2", "program": "VASP 6.6.1", "in_general": "The crystal is relaxed with density functional theory in VASP, a plane-wave PAW code, using MS2, a meta-GGA functional, with spin. DFT starts from a learned potential's guess (PET-MAD or PET-OMat) where that lies near the starting structure, and from the starting structure too where the guess goes far. A few collinear magnetic orders are tried wherever a moment survives, and the relaxation keeps the starting symmetry unless such an order lowers it. All this is at 0 K, for perfectly ordered crystals, without zero-point energy, spin–orbit coupling, a Hubbard U or long-range dispersion forces. VASP gives the energies, forces and stresses, and our own optimiser moves the atoms and the cell, with the stress corrected for the finite cutoff. In our tests, runs on one structure settled in states up to 0.17 eV per atom apart, and volumes were up to 8% too small."}, "values": {"volume_Å3_per_atom": 22.88, "density_g_per_cm3": 4.86, "formation_energy_eV_per_atom": -0.582, "band_gap_eV": 1.99, "least_direct_gap_eV": 1.99, "magnetic_order": "none"}, "structure": {"cell": {"a": 5.586, "c": 10.262}, "sites": [["Hg", "2a", 0, 0, 0], ["Ga", "2b", 0, 0, 0.5], ["Ga", "2c", 0, 0.5, 0.25], ["S", "8g", 0.2306, 0.2274, 0.6366]], "relaxed_in": "MS2", "starting_structure": "a measured one from the Crystallography Open Database", "before_relaxation": {"space_group": "I-4", "cell": {"a": 5.511, "c": 10.239}, "sites": [["Hg", "2a", 0, 0, 0], ["Ga", "2b", 0, 0, 0.5], ["Ga", "2c", 0, 0.5, 0.25], ["S", "8g", 0.2282, 0.2325, 0.6374]]}}, "measured": ["Measured at an unlisted temperature: a = 5.511 Å and c = 10.239 Å (Schwer and Krämer, Zeitschrift für Kristallographie 190, 103, 1990; COD 8104319). The relaxed volume is 3.0% larger. In the measured cell, the relaxed fractional coordinates put every atom within 0.04 Å of its measured place."], "notes_on_the_results": {"notes": ["Relaxed HgGa₂S₄: space group I-4, 7 atoms in the primitive cell, 22.88 Å³ per atom, 4.86 g/cm³", "Neighbours: Hg has 4 S at 2.56 Å [HgS₄ tetrahedron, angles 107 to 114°]. Ga1 has 4 S at 2.29 Å [GaS₄ tetrahedron, angles 104 to 112°]. Ga2 has 4 S at 2.29 Å [GaS₄ tetrahedron, angles 105 to 119°]. S has 2 Ga at 2.29 Å (112° apart) and 1 Hg at 2.56 Å. The shortest Hg–Ga distance is 3.79 Å and Ga–Ga 3.79 Å.", "Formation energy: −0.582 eV per atom, from solid Hg (space group R-3m), α-Ga (space group Cmce) and orthorhombic S₈ (space group Fddd).", "Magnetism: no moments survive from a start with parallel spins.", "Band gap (MS2): 1.99 eV, direct, at Γ."]}, "run_times": {"this_calculation": ["VASP, MS2 single point, 2 runs (7 atoms): 2.7 min (32 k-points, spin-polarised, light settings) and 3.6 min (128 k-points) on 4 vCPUs (AMD EPYC).", "The learned potential PET-OMat, finite-difference Hessian to precondition DFT's relaxation (7 atoms): 9 s on 4 vCPUs (Intel Xeon).", "VASP, MS2 relaxation (7 atoms, 32 k-points, 3 steps): 4.2 min on 16 vCPUs (AMD EPYC).", "VASP, MS2 single point with band energies (7 atoms, 4×4×4 k-mesh, bands at 98 k-points): 3.9 min on 16 vCPUs (AMD EPYC).", "Together these used 2.6 vCPU-hours."]}}